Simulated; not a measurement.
{"material": "W(110) on Ti-ended Ti₅Si₃(0001) (Mn₅Si₃ structure)", "family": "metal films on silicides and a germanide", "design": {"metal": "W(110)", "substrate": "Ti5Si3(0001):Ti"}, "interface": "W(110) on Ti-ended Ti₅Si₃(0001) (Mn₅Si₃ structure)", "metal_structure": "bcc", "model": "A clean film on a clean face, at 0 K. It is strained to a common cell with at least six of its atoms to a layer, and never to a smaller one or a multiple of that, even where the two lattices match, so it usually meets the face at many different sites. The work of adhesion is the work to part them, or twice the metal's surface energy if that is less. The contact angle follows from it by the Young–Dupré equation.", "method": "r²SCAN+rVV10 with PAW at 450 eV, in the DFT code. The learned potential PET-MAD searched for the face's reconstruction and the film's placing, and DFT relaxed the lowest that it found, with the ceramic's lower half held and the film's outer layers rigid. There is no dipole correction. Each material's crystal and surface energy, and an insulator's band edges, were calculated once beforehand, and aren't among this design's timed runs.", "check_against_measurements": {"summary": "No measurement of wetting was found for these crystals, so the values are unchecked. On insulating oxides and halides, the same method's changes were 0.73 J/m² off, against 0.84 for predicting none.", "properties": {}}, "warnings": ["This face's ending names its highest atoms, or an ionic crystal's highest cation, which needn't make up its whole outer plane."], "caution": "Some of these results are doubtful; see the notes after them.", "work_of_adhesion_J_per_m2": 3.73, "work_to_part_J_per_m2": 3.73, "work_to_part_before_sides_relax_J_per_m2": 5.04, "work_to_part_by_PET_MAD_J_per_m2": 3.41, "contact_angle_degrees": 93, "metal_surface_energy_J_per_m2": 3.91, "ceramic_surface_energy_mean_of_both_faces_J_per_m2": 2.35, "first_layer_above_highest_ceramic_atom_angstrom": 1.83, "first_layer_to_nearest_ceramic_atom": {"W–Ti": {"least_angstrom": 2.3, "mean_angstrom": 2.73}, "W–Si": {"least_angstrom": 2.75, "mean_angstrom": 3.15}}, "in_the_top_angstrom_of_a_cell_of_the_bare_face": "2 Ti", "area_angstrom2": 95.7, "film_principal_strains": [-0.0402, -0.0596], "angle_as_laid_between_film_shortest_in_plane_bond_and_face_shortest_repeat_degrees": 19.1, "k_mesh": [4, 2, 1], "crystals": ["Ti₅Si₃ is indexed in P63/mcm, with a = 7.432 Å, c = 5.100 Å, as DFT relaxed it. It started from the Crystallography Open Database's entry 1541130, which PET-MAD relaxed first."], "structure_relaxed_by_PET_MAD": {"cell_angstrom": [[-3.716, 6.436, 0.0], [-11.148, -6.436, 0.0], [0.0, 0.0, 28.736]], "elements": ["Ti", "Ti", "Ti", "Ti", "Ti", "Ti", "Si", "Si", "Si", "Si", "Si", "Si", "Ti", "Ti", "Ti", "Ti", "Ti", "Ti", "Ti", "Ti", "Ti", "Ti", "Si", "Si", "Si", "Si", "Si", "Si", "Ti", "Ti", "Ti", "Ti", "Ti", "Ti", "Ti", "Ti", "Ti", "Ti", "Si", "Si", "Si", "Si", "Si", "Si", "Ti", "Ti", "Ti", "Ti", "Ti", "Ti", "Ti", "Ti", "Ti", "Ti", "Si", "Si", "Si", "Si", "Si", "Si", "Ti", "Ti", "Ti", "Ti", "W", "W", "W", "W", "W", "W", "W", "W", "W", "W", "W", "W", "W", "W", "W", "W", "W", "W", "W", "W", "W", "W", "W", "W", "W", "W", "W", "W", "W", "W", "W", "W", "W", "W", "W", "W", "W", "W", "W", "W", "W", "W", "W", "W", "W", "W", "W", "W", "W", "W", "W", "W", "W", "W", "W", "W", "W", "W", "W", "W"], "positions_angstrom": [[-5.559, 0.001, 5.673], [-12.991, 0.001, 5.673], [-4.653, 4.814, 5.672], [-8.369, -1.622, 5.672], [-12.084, -4.812, 5.672], [-8.368, 1.624, 5.672], [-2.872, 0.001, 5.5], [-10.304, 0.001, 5.5], [-5.994, 2.489, 5.5], [-9.71, -3.947, 5.5], [-13.426, -2.487, 5.503], [-5.994, -2.487, 5.503], [-3.716, 2.146, 6.614], [-11.147, 2.146, 6.614], [-3.714, -2.144, 6.614], [-11.146, -2.144, 6.614], [-1.835, 0.001, 8.087], [-9.267, 0.001, 8.087], [-6.514, 1.591, 8.088], [-10.23, -4.845, 8.088], [-13.945, -1.59, 8.089], [-6.513, -1.59, 8.089], [-4.486, 0.0, 8.052], [-11.918, 0.0, 8.052], [-5.188, 3.886, 8.053], [-8.904, -2.55, 8.053], [-12.62, -3.885, 8.052], [-8.904, 2.551, 8.052], [-3.716, -2.145, 9.327], [-11.148, -2.145, 9.327], [-3.716, 2.145, 9.327], [-7.432, -4.291, 9.327], [-5.579, -0.039, 10.54], [-13.078, 0.036, 10.548], [-4.645, 4.874, 10.584], [-8.307, -1.591, 10.5], [-0.949, 1.64, 10.627], [-8.31, 1.529, 10.565], [-2.934, 0.026, 10.695], [-10.333, -0.009, 10.545], [-5.968, 2.505, 10.564], [-9.706, -3.856, 10.74], [-2.27, 3.933, 10.64], [-5.926, -2.616, 10.629], [-3.831, 2.3, 11.953], [-11.197, 1.891, 11.963], [-3.543, -2.208, 11.933], [-11.267, -1.879, 11.974], [-1.748, 0.008, 13.277], [-9.146, -0.022, 13.448], [-6.48, 1.62, 13.303], [-10.24, -4.833, 13.386], [-2.756, 4.806, 13.763], [-6.537, -1.573, 12.976], [-4.532, -0.051, 12.972], [-11.913, 0.093, 14.106], [-5.193, 3.881, 13.929], [-8.904, -2.556, 12.83], [-1.469, 2.591, 13.146], [-8.869, 2.497, 12.954], [-7.711, 4.284, 14.393], [-10.869, -2.206, 14.37], [-3.695, 1.855, 14.388], [-11.022, 2.514, 14.352], [-14.395, 0.357, 16.068], [-12.448, -1.338, 16.394], [-14.147, 3.321, 16.543], [-16.625, -0.899, 16.17], [-14.666, -2.664, 16.339], [-16.307, 2.15, 15.729], [-18.893, -2.082, 16.7], [-16.934, -3.882, 16.271], [-18.705, 0.7, 16.518], [-21.106, -3.284, 16.513], [-19.183, -5.06, 16.052], [-20.887, -0.351, 15.352], [-12.187, 1.642, 16.455], [-21.363, -6.437, 16.234], [-23.109, -1.666, 16.169], [-14.29, 1.904, 18.7], [-12.31, 0.202, 18.681], [-10.33, -1.494, 18.698], [-16.494, 0.653, 18.564], [-14.545, -1.074, 18.601], [-12.567, -2.824, 18.674], [-18.723, -0.621, 18.8], [-16.746, -2.364, 18.686], [-14.796, -4.074, 18.682], [-21.0, -1.888, 18.715], [-18.993, -3.689, 18.725], [-17.043, -5.38, 18.622], [-23.203, -3.195, 18.718], [-21.23, -4.938, 18.681], [-19.261, -6.643, 18.542], [-14.416, 0.428, 21.001], [-12.434, -1.288, 21.001], [-14.168, 3.431, 21.001], [-16.645, -0.859, 21.001], [-14.663, -2.576, 21.001], [-16.397, 2.144, 21.001], [-18.875, -2.146, 21.001], [-16.893, -3.863, 21.001], [-18.627, 0.857, 21.001], [-21.104, -3.434, 21.001], [-19.122, -5.15, 21.001], [-20.856, -0.43, 21.001], [-12.186, 1.715, 21.001], [-21.352, -6.437, 21.001], [-23.086, -1.718, 21.001], [-14.292, 1.93, 23.236], [-12.31, 0.213, 23.236], [-10.328, -1.503, 23.236], [-16.521, 0.642, 23.236], [-14.539, -1.074, 23.236], [-12.558, -2.79, 23.236], [-18.751, -0.645, 23.236], [-16.769, -2.361, 23.236], [-14.787, -4.077, 23.236], [-20.98, -1.932, 23.236], [-18.998, -3.648, 23.236], [-17.017, -5.364, 23.236], [-23.21, -3.219, 23.236], [-21.228, -4.936, 23.236], [-19.246, -6.652, 23.236]]}, "structure_relaxed_by_DFT": {"cell_angstrom": [[-3.716, 6.436, 0.0], [-11.148, -6.436, 0.0], [0.0, 0.0, 28.736]], "elements": ["Ti", "Ti", "Ti", "Ti", "Ti", "Ti", "Si", "Si", "Si", "Si", "Si", "Si", "Ti", "Ti", "Ti", "Ti", "Ti", "Ti", "Ti", "Ti", "Ti", "Ti", "Si", "Si", "Si", "Si", "Si", "Si", "Ti", "Ti", "Ti", "Ti", "Ti", "Ti", "Ti", "Ti", "Ti", "Ti", "Si", "Si", "Si", "Si", "Si", "Si", "Ti", "Ti", "Ti", "Ti", "Ti", "Ti", "Ti", "Ti", "Ti", "Ti", "Si", "Si", "Si", "Si", "Si", "Si", "Ti", "Ti", "Ti", "Ti", "W", "W", "W", "W", "W", "W", "W", "W", "W", "W", "W", "W", "W", "W", "W", "W", "W", "W", "W", "W", "W", "W", "W", "W", "W", "W", "W", "W", "W", "W", "W", "W", "W", "W", "W", "W", "W", "W", "W", "W", "W", "W", "W", "W", "W", "W", "W", "W", "W", "W", "W", "W", "W", "W", "W", "W", "W", "W", "W", "W"], "positions_angstrom": [[-5.559, 0.001, 5.673], [-12.991, 0.001, 5.673], [-4.653, 4.814, 5.672], [-8.369, -1.622, 5.672], [-12.084, -4.812, 5.672], [-8.368, 1.624, 5.672], [-2.872, 0.001, 5.5], [-10.304, 0.001, 5.5], [-5.994, 2.489, 5.5], [-9.71, -3.947, 5.5], [-13.426, -2.487, 5.503], [-5.994, -2.487, 5.503], [-3.716, 2.146, 6.614], [-11.147, 2.146, 6.614], [-3.714, -2.144, 6.614], [-11.146, -2.144, 6.614], [-1.835, 0.001, 8.087], [-9.267, 0.001, 8.087], [-6.514, 1.591, 8.088], [-10.23, -4.845, 8.088], [-13.945, -1.59, 8.089], [-6.513, -1.59, 8.089], [-4.486, 0.0, 8.052], [-11.918, 0.0, 8.052], [-5.188, 3.886, 8.053], [-8.904, -2.55, 8.053], [-12.62, -3.885, 8.052], [-8.904, 2.551, 8.052], [-3.716, -2.145, 9.327], [-11.148, -2.145, 9.327], [-3.716, 2.145, 9.327], [-7.432, -4.291, 9.327], [-5.575, -0.04, 10.541], [-13.053, 0.029, 10.564], [-4.652, 4.865, 10.611], [-8.322, -1.629, 10.512], [-0.952, 1.649, 10.599], [-8.313, 1.542, 10.466], [-2.927, 0.025, 10.678], [-10.312, -0.013, 10.548], [-5.974, 2.499, 10.55], [-9.706, -3.878, 10.72], [-2.279, 3.95, 10.7], [-5.932, -2.605, 10.626], [-3.827, 2.255, 11.906], [-11.204, 1.927, 11.908], [-3.588, -2.182, 11.878], [-11.202, -1.939, 11.915], [-1.833, 0.046, 13.293], [-9.162, -0.02, 13.314], [-6.484, 1.607, 13.208], [-10.263, -4.789, 13.336], [-2.816, 4.855, 13.542], [-6.532, -1.579, 12.996], [-4.543, -0.062, 13.039], [-11.999, 0.107, 13.985], [-5.232, 3.927, 13.766], [-8.864, -2.562, 12.956], [-1.486, 2.594, 13.118], [-8.842, 2.468, 12.833], [-7.739, 4.202, 14.311], [-10.979, -2.181, 14.282], [-3.718, 1.982, 14.267], [-10.87, 2.39, 14.272], [-14.424, 0.385, 15.993], [-12.468, -1.3, 16.302], [-14.154, 3.352, 16.423], [-16.64, -0.935, 16.077], [-14.682, -2.638, 16.228], [-16.363, 2.15, 15.841], [-18.899, -2.075, 16.602], [-16.955, -3.883, 16.151], [-18.698, 0.692, 16.314], [-21.12, -3.282, 16.4], [-19.209, -5.058, 15.972], [-20.914, -0.387, 15.416], [-12.207, 1.652, 16.336], [-21.381, -6.423, 16.09], [-23.142, -1.683, 15.97], [-14.31, 1.912, 18.543], [-12.332, 0.211, 18.554], [-10.343, -1.479, 18.555], [-16.508, 0.647, 18.436], [-14.565, -1.072, 18.486], [-12.581, -2.819, 18.546], [-18.743, -0.604, 18.641], [-16.76, -2.365, 18.566], [-14.8, -4.084, 18.501], [-21.017, -1.872, 18.567], [-19.005, -3.686, 18.6], [-17.061, -5.377, 18.474], [-23.217, -3.187, 18.584], [-21.249, -4.939, 18.546], [-19.271, -6.636, 18.355], [-14.429, 0.432, 20.874], [-12.447, -1.284, 20.874], [-14.181, 3.436, 20.874], [-16.658, -0.855, 20.874], [-14.676, -2.572, 20.874], [-16.41, 2.148, 20.874], [-18.888, -2.142, 20.874], [-16.906, -3.859, 20.874], [-18.64, 0.861, 20.874], [-21.117, -3.43, 20.874], [-19.135, -5.146, 20.874], [-20.87, -0.426, 20.874], [-12.199, 1.719, 20.874], [-21.365, -6.433, 20.874], [-23.099, -1.713, 20.874], [-14.305, 1.934, 23.109], [-12.323, 0.218, 23.109], [-10.341, -1.499, 23.109], [-16.534, 0.647, 23.109], [-14.552, -1.07, 23.109], [-12.571, -2.786, 23.109], [-18.764, -0.641, 23.109], [-16.782, -2.357, 23.109], [-14.8, -4.073, 23.109], [-20.993, -1.928, 23.109], [-19.012, -3.644, 23.109], [-17.03, -5.36, 23.109], [-23.223, -3.215, 23.109], [-21.241, -4.931, 23.109], [-19.259, -6.648, 23.109]]}, "notes_on_the_results": {"known_limit": "The work to part is the strained film's, while the metal's surface energy is the unstrained one. The contact angle, the cap on the work of adhesion and any interface energy therefore mix the two, and may be biased where the strain changes the film's area by over 5%, as it does in this cell. The size of that bias wasn't calculated. "}, "run_times": ["search of a film's placings with PET-MAD (124 atoms): 109 s on 16 vCPUs (AMD EPYC).", "r²SCAN+rVV10 relaxation of a slab, 5 runs (60 to 124 atoms): 62 to 612 s each on 16 vCPUs (AMD EPYC)."]}